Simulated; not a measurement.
{"formula": "Sc2CSb", "space_group": "P6_3/mmc", "property": "Bader charges", "method": {"name": "r²SCAN, with Bader's analysis of the density", "program": "our DFT code", "known_error": "In our tests on over 100 crystals, our DFT code's and VASP's mean charges of an element differed by 0.01 e in the median, and by about 0.3 e at most, in perchlorates, where our DFT code's match a calculation with all the electrons."}, "notes": ["A Bader charge is not an oxidation state: in a salt it's usually smaller, and in an alloy it also counts how the atoms share the space.", "Our own script averages the atoms' charges, and gives any maximum of the density on a bond between two like atoms of a non-metal or metalloid to those atoms.", "Electrons between the atoms, as in an electride, count as an atom's unless the density has a maximum there.", "The values leave out spin–orbit coupling."], "structure": {"cell": {"a": 3.42, "c": 14.209}, "sites": [["Sc", "4f", "1/3", "2/3", 0.5841], ["C", "2a", 0, 0, 0], ["Sb", "2c", "1/3", "2/3", 0.25]], "relaxed_in": "r²SCAN", "starting_structure": "a calculated one, made by putting other elements into a structure from the Materials Project or the Crystallography Open Database and relaxing it with the learned potential PET-OMat"}, "values": {"mean_charges_e": {"Sc": 1.65, "C": -2.25, "Sb": -1.04}, "mean_basin_volumes_Å3": {"Sc": 10.7, "C": 18.5, "Sb": 32.1}}, "ground_state": {"method": "r²SCAN", "program": "our DFT code", "energy_above_hull_meV_per_atom": 5, "magnetic_order": "none"}, "run_times": {"this_property": ["Our DFT code, r²SCAN single point with Bader charges (8 atoms, 900 k-points): 15 s on 4 vCPUs (AMD EPYC)."]}}